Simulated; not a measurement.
{"formula": "Ag2InSnTe4", "space_group": "I-42m", "property": "relaxed structure and formation energy", "method": {"name": "r²SCAN+rVV10", "program": "dft"}, "notes": ["A learned potential took the relaxation's first steps, and DFT finished it. No distortion of lower symmetry was looked for, except any that an order of spins or orbitals brings, so the crystal may be unstable against one.", "The values with spin–orbit coupling rest on a further run, with no atom moved. All the others leave it out.", "The hull is built from a list of measured and predicted phases of these elements, in the same method. Most of those were relaxed by a learned potential and then loosely by DFT, which in a few left the potential's cell as it was.", "In our tests the cohesive energies of 22 transition metals missed by 0.4 eV per atom on average, and a compound carries its elements' errors in proportion.", "The states at the Fermi level are averaged over about 0.1 eV.", "The formation energy is relative to fcc Ag, fcc In, grey Sn and trigonal Te.", "Our list of phases has no other structure of this formula, so none was compared."], "values": {"formation_energy_eV_per_atom": -0.179, "energy_above_hull_meV_per_atom": 88, "cohesive_energy_eV_per_atom": 2.99, "band_gap_eV": 0.0, "states_at_fermi_level_per_eV_per_atom": 0.36, "unenhanced_sommerfeld_coefficient_mJ_per_K2_per_mol_of_atoms": 0.84, "density_g_per_cm3": 5.78, "volume_Å3_per_atom": 34.47, "magnetic_order": "none", "formation_energy_with_spin_orbit_eV_per_atom": -0.173, "band_gap_with_spin_orbit_eV": 0.0, "states_at_fermi_level_with_spin_orbit_per_eV_per_atom": 0.36, "dimensions_of_bonding": 3, "is_polar": false, "nearest_neighbours_Å": {"Ag–Te": 2.77, "In–Te": 2.81, "Sn–Te": 2.92}, "neighbours": {"Ag": "4 Te at 2.77 Å [AgTe₄ tetrahedron, angles 107 to 114°]", "In": "4 Te at 2.81 Å [InTe₄ tetrahedron]", "Sn": "4 Te at 2.92 Å [SnTe₄ tetrahedron]", "Te": "2 Ag at 2.77 Å, 1 In at 2.81 Å and 1 Sn at 2.92 Å"}, "lowest_mixture_of_other_formulas": [{"formula": "AgInTe2", "space_group": "I-42d", "share_of_atoms": 0.5, "formation_energy_eV_per_atom": -0.325, "structure_is_from": "the Materials Project"}, {"formula": "AgSnTe2", "space_group": "R-3m", "share_of_atoms": 0.5, "formation_energy_eV_per_atom": -0.208, "structure_is_by_analogy": true}], "energy_above_that_mixture_meV_per_atom": 88}, "structure": {"cell": {"a": 6.576, "c": 12.751}, "sites": [["Ag", "4d", 0, 0.5, 0.25], ["In", "2a", 0, 0, 0], ["Sn", "2b", 0, 0, 0.5], ["Te", "8i", 0.2428, 0.2428, 0.1318]], "relaxed_in": "r²SCAN+rVV10", "before_relaxation": {"source": "a calculated one from the Alexandria database", "space_group": "I-42m", "cell": {"a": 6.657, "c": 13.005}, "sites": [["Ag", "4d", 0, 0.5, 0.25], ["In", "2a", 0, 0, 0], ["Sn", "2b", 0, 0, 0.5], ["Te", "8i", 0.2432, 0.2432, 0.1321]]}}, "notes_on_the_results": {"notes": ["Through its 4 Te, Ag shares corners with 4 Ag (Ag–Te–Ag 114°), 4 In and 4 Sn. Through its 4 Te, In shares corners with 8 Ag and 4 Sn. Through its 4 Te, Sn shares corners with 8 Ag and 4 In.", "No lower state came from starting with parallel spins. The first, coarse run had moments, which died in the relaxation."], "on_the_method": {"known_error": "On compounds with a large volume per atom in our tests, it missed measured formation enthalpies by 0.06 eV per atom and volumes by 1.7% on average. Its competing phases and elements may have used any of our builds. Put on one zero, their energies agreed within 0.13 meV per atom in nine of ten, but about one magnetic run in fifty ended in another state."}}, "run_times": {"relaxation_and_ground_state": ["The learned potential PET-MAD, first guess at the structure, which DFT may not use (8 atoms): 13 s on 4 vCPUs (AMD EPYC).", "r²SCAN+rVV10 single point, 5 runs (8 atoms): from 11 s (147 k-points, light settings) to 31 s (147 k-points, spin-polarised, light settings) on 4 vCPUs (AMD EPYC), summing to 1.7 min.", "r²SCAN+rVV10 relaxation, 2 runs (8 atoms, 147 k-points, spin-polarised, 5 steps): 18 to 19 s each on 16 vCPUs (AMD EPYC).", "r²SCAN+rVV10 single point with band energies (8 atoms, 200 k-points, bands at 90 k-points): 9 s on 16 vCPUs (AMD EPYC).", "r²SCAN+rVV10 single point with density of states (8 atoms, 75 k-points, 600-point k-mesh for the density of states): 14 s on 4 vCPUs (AMD EPYC).", "r²SCAN+rVV10+SOC single point with density of states (8 atoms, 75 k-points, 600-point k-mesh for the density of states): 26 s on 16 vCPUs (AMD EPYC).", "Together these used 28 vCPU-minutes."]}}